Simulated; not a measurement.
{"formula": "NiRh4Cu", "space_group": "P4/mmm", "property": "magnetocrystalline anisotropy and orbital moments", "method": {"name": "r²SCAN with spin–orbit coupling, in the projected form, by second variation, summed by tetrahedra", "program": "dft", "known_error": "On 20 ferromagnetic metals in our tests, given their measured structures and orders, it had the measured easy direction for 16 and the anisotropy constant within a factor of two for 10, but another order can reverse its sign. r²SCAN has no unique form for spins that can tilt. On 60 random magnets with small cells, in the DFT code but with smearing, older PAW data and coarser k-meshes, the spin–orbit part in its multicollinear form, which we trust less, differed from the projected form's by a median of 21%, and had the other sign for 6. In the projected form, second variation came within 10% of self-consistent runs for 56 of the 58 of those that had both."}, "notes": ["The anisotropy is for 0 K, and includes the dipolar energy. We haven't tested the orbital moments against measurements.", "An element's sites are numbered as they come in the structure.", "The remaining notes are on the crystal's structure and ground state.", "r²SCAN can give a metal moments that are too large, or that the real one lacks, and can choose the wrong order."], "caution": "The crystal's structure or ground state is in some doubt; see the notes after the results.", "structure": {"cell": {"a": 2.671, "c": 10.937}, "sites": [["Ni", "1a", 0, 0, 0], ["Rh", "2g", 0, 0, 0.3335], ["Rh", "2h", 0.5, 0.5, 0.1631], ["Cu", "1d", 0.5, 0.5, 0.5]], "relaxed_in": "r²SCAN", "starting_structure": "a calculated one from the Alexandria database"}, "values": {"anisotropy_constant_MJ_per_m3": -0.87, "anisotropy_energy_meV_per_magnetic_atom": -0.14, "easy_plane_at_right_angles_to": "c", "direction_is_clear_of_the_k_point_error": true, "field_that_turns_it_out_of_the_plane_T": 5.1, "spin_magnetisation_T": 0.43, "orbital_moments_μB": {"spins along c": {"Ni": 0.077, "Rh1": 0.018, "Rh2": 0.033, "Cu": 0.004}, "spins along a": {"Ni": 0.061, "Rh1": 0.023, "Rh2": 0.031, "Cu": 0.003}}}, "ground_state": {"method": "r²SCAN", "program": "dft", "energy_above_hull_meV_per_atom": 64, "magnetic_order": "ferromagnetic", "kind_of_order_is_decided_in_this_method": false}, "notes_on_the_results": {"notes": ["Spin–orbit coupling is added to the collinear state by second variation. In r²SCAN the spin moments within atomic spheres are Ni 0.95, Rh1 0.40, Rh2 0.58, Cu 0.07 μB. The magnetic atoms are taken to be those of Ni and Rh2.", "The spins lie in the plane at right angles to c. Along c they cost 0.141 meV per magnetic atom more, so K = −0.87 MJ/m³, to within about 0.13 from the k-points and how they are summed.", "In meV per magnetic atom, the energy along a less that along c is made of −0.096 from spin–orbit coupling in second variation with smearing, −0.042 from removing the smearing and −0.003 from the dipolar fields between the atoms (without a sample's shape). Half the change in each element's spin–orbit energy is Ni −0.055, Rh −0.045, Cu +0.010. That splits what two elements cause together equally between them, and would add up to the first part if second order were exact.", "Orbital moments are means over a site's atoms, projected on orthogonalised (Löwdin) atomic orbitals, in second variation, and positive where parallel to the atom's spin.", "As a magnet it has no easy axis, and so no magnetic hardness.", "The dipolar part is summed over the spin density of the run without spin–orbit coupling. It leaves out each atom's field on itself, taking an atom to be all the points that lie nearest to it.", "In its projected form, r²SCAN sees the spin density only along the direction that is being tested, so a tilt of the spins away from that direction has no exchange field.", "The finest k-mesh has 17,496 points. The directions' energies are summed on it by tetrahedra, which have no smearing but converge more slowly with the k-mesh. The density, the spin and orbital moments and the elements' shares have a Gaussian smearing of 0.1 eV. The PAW data and the cutoff, of 528 eV, are the defaults of the DFT code.", "The remaining notes are on the crystal's structure and ground state.", "The magnetic order is undecided, since the lowest states are too close to rank with confidence."]}, "run_times": {"this_property": ["r²SCAN single point (6 atoms, 648 k-points, spin-polarised): 36 s on 4 vCPUs (Intel Xeon).", "NumPy and SciPy, dipolar sum over the spin density: 4 s on 4 vCPUs (Intel Xeon).", "r²SCAN single point with force-theorem magnetic anisotropy, continued from the converged state, 2 runs (6 atoms, 648 k-points, spin-polarised): 3.4 min (5,184-point k-mesh for the non-self-consistent bands) and 8.9 min (17,496-point k-mesh for the non-self-consistent bands) on 4 vCPUs (Intel Xeon).", "Together these used 52 vCPU-minutes."]}}